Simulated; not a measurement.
{"formula": "Sc5Cu3", "space_group": "P4/mmm", "property": "electric field gradients and quadrupole couplings", "method": {"name": "r²SCAN", "program": "dft", "known_error": "In our tests on 74 crystals, none a known magnet or with a U, 83 quadrupole couplings lay typically 10% from the measured ones, but small ones can be far off, and in four salts with nearly degenerate d orbitals Fe's Mössbauer splittings were mostly 1.6 to 3 times too large."}, "notes": ["The gradients are for atoms at rest. Vzz is the tensor's principal value of largest size. A coupling is the size of eQVzz/h, for the isotope's tabulated quadrupole moment Q (Stone, IAEA, INDC(NDS)-0833, 2021). A site's number counts its element's sites in the structure's order.", "The gradients are those of the magnetic state, whose order, uneven filling of the orbitals or slight distortion can give a site a gradient or an asymmetry that the structure's symmetry forbids. Where it makes a site's atoms differ, the largest is given. An NQR line leaves out the hyperfine field of that order, which would split it.", "The remaining notes are on the crystal's structure and ground state.", "r²SCAN can give a metal moments that are too large, or that the real one lacks, and can choose the wrong order."], "caution": "Some of these results are doubtful; see the notes after them.", "structure": {"cell": {"a": 3.231, "c": 14.661}, "sites": [["Sc", "1a", 0, 0, 0], ["Sc", "2g", 0, 0, 0.22], ["Sc", "2h", 0.5, 0.5, 0.3904], ["Cu", "1b", 0, 0, 0.5], ["Cu", "2h", 0.5, 0.5, 0.1111]], "relaxed_in": "r²SCAN", "starting_structure": "a calculated one from the Alexandria database"}, "values": {"sites": {"Sc1": {"Vzz_1e21_V_per_m2": 0.04}, "Sc2": {"Vzz_1e21_V_per_m2": -0.69, "asymmetry": 0.03, "isotope": "45Sc", "quadrupole_coupling_size_MHz": 3.7, "highest_NQR_line_MHz": 0.792}, "Sc3": {"Vzz_1e21_V_per_m2": -0.57, "asymmetry": 0.19, "isotope": "45Sc", "quadrupole_coupling_size_MHz": 3.02, "highest_NQR_line_MHz": 0.645}, "Cu1": {"Vzz_1e21_V_per_m2": 0.13, "asymmetry": 0.81, "Vzz_axis": "at 35° to its shortest bond (to Sc)", "isotope": "63Cu", "quadrupole_coupling_size_MHz": 0.665, "highest_NQR_line_MHz": 0.367}, "Cu2": {"Vzz_1e21_V_per_m2": 0.19, "asymmetry": 0.98, "isotope": "63Cu", "quadrupole_coupling_size_MHz": 0.984, "highest_NQR_line_MHz": 0.565}}}, "ground_state": {"method": "r²SCAN", "program": "dft", "energy_above_hull_meV_per_atom": 48, "magnetic_order": "antiferromagnetic", "kind_of_order_is_decided_in_this_method": false}, "notes_on_the_results": {"notes": ["At Cu1, a coarser mesh of k-points changes the gradient by 17%.", "By Löwdin's projections, Cu1's d orbitals hold 9.69 electrons, and dxy + dx²−y² − (dxz + dyz)/2 − dz² is 0.00, with z along the axis of Vzz; Cu2's d orbitals hold 9.68 electrons, and dxy + dx²−y² − (dxz + dyz)/2 − dz² is 0.00, with z along the axis of Vzz. These counts move charge from anions to cations, so they compare only between sites with like neighbours, and to about 0.03 electron. A positive imbalance makes Vzz more positive, but uneven p orbitals, which aren't counted, often outweigh it.", "At Sc1, Sc2 and Sc3, a coarser mesh of k-points may change the gradient by up to a quarter, or by 0.04 × 10²¹ V/m² where it is small.", "At Sc1 the asymmetry comes out as 0.63, and 45Sc's coupling and highest NQR line as 0.194 and 0.04 MHz. Only Vzz is given as a value, and it shows only that the gradient is near zero, since in a metal so small a one may be mostly the k-mesh's noise.", "Where the asymmetry is near 1, Vzz's sign and axis say little.", "The remaining notes are on the crystal's structure and ground state.", "The magnetic order is undecided, since the lowest states are too close to rank with confidence."]}, "run_times": {"this_property": ["r²SCAN single point with electric field gradients, 2 runs (16 atoms, spin-polarised): 95 s (288 k-points) and 2.6 min (588 k-points) on 16 vCPUs (AMD EPYC).", "r²SCAN single point (16 atoms, 288 k-points, spin-polarised): 94 s on 16 vCPUs (AMD EPYC).", "Together these used 93 vCPU-minutes."]}}